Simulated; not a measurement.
{"formula": "Ba3Cu2Al9", "space_group": "Immm", "property": "plasma frequency and Fermi velocity", "method": {"name": "r²SCAN", "program": "The DFT code and BoltzTraP2 26.3.1", "known_error": "In our tests on 28 metals, its plasma frequencies missed the measured ones by 13% in the median and were mostly too high, most of all in the magnets Fe and FeSn, at 1.7 and 2.6 times the measured."}, "notes": ["BoltzTraP2 interpolated the bands from 2106 irreducible k-points. The sums over the Fermi surface are at 300 K, without spin–orbit coupling. The plasma frequency is Drude's, unscreened. All electrons are taken to have one mean free path λ, which isn't calculated. Correlations that make electrons heavier are left out."], "values": {"plasma_frequency_eV": 2.79, "rms_fermi_velocity_1e5_m_per_s": 5.05, "resistivity_times_mean_free_path_1e-16_ohm_m2": 34.4, "lowest_plasma_frequency_eV": 2.31, "highest_plasma_frequency_eV": 3.22, "resistivity_times_mean_free_path_along_best_axis_1e-16_ohm_m2": 27.6, "resistivity_times_mean_free_path_along_worst_axis_1e-16_ohm_m2": 46.3}, "structure": {"cell": {"a": 4.318, "b": 12.033, "c": 12.625}, "sites": [["Ba", "2a", 0, 0, 0], ["Ba", "4i", 0, 0, 0.2916], ["Cu", "4h", 0, 0.2131, 0.5], ["Al", "2d", 0.5, 0, 0.5], ["Al", "8l", 0, 0.303, 0.1061], ["Al", "8l", 0, 0.3051, 0.3193]], "relaxed_in": "r²SCAN", "starting_structure": "a calculated one from the Alexandria database"}, "ground_state": {"method": "r²SCAN", "program": "dft", "energy_above_hull_meV_per_atom": 96, "magnetic_order": "none"}, "notes_on_the_results": {"notes": ["The plasma frequency is 3.22 eV along a, 2.77 along b and 2.31 along c, with a root mean square of 2.79. On their own k-mesh, these sums have 0.27 states per eV and atom at the Fermi level.", "The resistivity times λ is 27.6 × 10⁻¹⁶ Ω m² along a, 34.2 along b and 46.3 along c, with a harmonic mean of 34.4."]}, "run_times": {"this_property": ["r²SCAN single point with band energies, 10 runs (14 atoms, 160 k-points): from 9 s (bands at 114 k-points) to 63 s (bands at 1,053 k-points) on 16 vCPUs, summing to 5.0 min.", "BoltzTraP2, band interpolation and Boltzmann transport, 5 runs (14 atoms, 7 bands): from 2 s (54 irreducible k-points) to 28 s (2,106 irreducible k-points) on 4 vCPUs (AMD EPYC), summing to 42 s.", "Together these used 82 vCPU-minutes."]}}